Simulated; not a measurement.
{"formula": "C4H2O4", "space_group": "P2_1/m", "property": "electric field gradients and quadrupole couplings", "method": {"name": "r²SCAN+rVV10", "program": "dft", "known_error": "In our tests on 74 crystals, 83 quadrupole couplings of various elements lay typically 10% from the measured ones, and within 25% four times in five, though small ones can be far off."}, "notes": ["The gradients are for atoms at rest. Vzz is the tensor's principal value of largest size. A coupling is the size of eQVzz/h, for the isotope's tabulated quadrupole moment Q (Stone, IAEA, INDC(NDS)-0833, 2021). A site's number counts its element's sites in the structure's order.", "Our tests had no ²H. Where water or a CH₃, NH₃ or NH₄ group turns, a measured coupling is an average, and can be far smaller.", "The remaining notes are on the crystal's structure and ground state.", "In a crystal of molecules, the gap in r²SCAN+rVV10 was typically 35 to 45% narrower than by G₀W₀ in our tests."], "caution": "Some of these results are doubtful; see the notes after them.", "values": {"sites": {"C1": {"Vzz_1e21_V_per_m2": 3.79, "asymmetry": 0.27}, "C2": {"Vzz_1e21_V_per_m2": 3.79, "asymmetry": 0.3}, "C3": {"Vzz_1e21_V_per_m2": -3.04, "asymmetry": 0.91}, "C4": {"Vzz_1e21_V_per_m2": -3.1, "asymmetry": 0.87}, "H1": {"Vzz_1e21_V_per_m2": 1.51, "asymmetry": 0.22, "isotope": "2H", "quadrupole_coupling_size_MHz": 0.105, "highest_NQR_line_MHz": 0.084}, "H2": {"Vzz_1e21_V_per_m2": 1.51, "asymmetry": 0.21, "isotope": "2H", "quadrupole_coupling_size_MHz": 0.104, "highest_NQR_line_MHz": 0.084}, "O1": {"Vzz_1e21_V_per_m2": -11.8, "asymmetry": 0.55, "Vzz_axis": "at 85° to its shortest bond (to C)", "isotope": "17O", "quadrupole_coupling_size_MHz": 7.33, "highest_NQR_line_MHz": 2.09}, "O2": {"Vzz_1e21_V_per_m2": 12.6, "asymmetry": 0.06, "Vzz_axis": "at 50° to the line to its nearest atom, an H", "isotope": "17O", "quadrupole_coupling_size_MHz": 7.8, "highest_NQR_line_MHz": 2.34}, "O3": {"Vzz_1e21_V_per_m2": 12.7, "asymmetry": 0.05, "Vzz_axis": "at 49° to the line to its nearest atom, an H", "isotope": "17O", "quadrupole_coupling_size_MHz": 7.85, "highest_NQR_line_MHz": 2.35}, "O4": {"Vzz_1e21_V_per_m2": -11.8, "asymmetry": 0.54, "Vzz_axis": "at 85° to its shortest bond (to C)", "isotope": "17O", "quadrupole_coupling_size_MHz": 7.29, "highest_NQR_line_MHz": 2.08}}}, "structure": {"cell": {"a": 6.055, "b": 5.09, "c": 6.069, "beta": 90.06}, "sites": [["C", "2e", 0.0788, 0.25, 0.1866], ["C", "2e", 0.1785, 0.25, 0.4112], ["C", "2e", 0.3015, 0.25, 0.095], ["C", "2e", 0.3959, 0.25, 0.3092], ["H", "2e", 0.2673, 0.25, 0.7779], ["H", "2e", 0.7149, 0.25, 0.2721], ["O", "2e", 0.1051, 0.25, 0.601], ["O", "2e", 0.3875, 0.25, 0.902], ["O", "2e", 0.5909, 0.25, 0.3922], ["O", "2e", 0.8904, 0.25, 0.1087]], "relaxed_in": "r²SCAN+rVV10", "starting_structure": "a calculated one from the Materials Project"}, "ground_state": {"method": "r²SCAN+rVV10", "program": "dft", "energy_above_hull_meV_per_atom": 303, "magnetic_order": "none"}, "notes_on_the_results": {"notes": ["By Löwdin's projections, O1's p orbital along the axis of Vzz holds 1.78 electrons, and the two across it 1.50 each on average; O2's p orbital along the axis of Vzz holds 1.37 electrons, and the two across it 1.72 each on average; O3's p orbital along the axis of Vzz holds 1.37 electrons, and the two across it 1.72 each on average. These counts move charge from anions to cations, so they compare only between sites with like neighbours, and to about 0.03 electron. In our tests such counts followed large changes of a gradient, but not always those of about 10%.", "Where the asymmetry is near 1, Vzz's sign and axis say little."]}, "run_times": {"this_property": ["r²SCAN+rVV10 single point with electric field gradients (20 atoms, 180 k-points): 6 s on 16 vCPUs (Intel Xeon).", "r²SCAN+rVV10 single point (20 atoms, 180 k-points): 11 s on 16 vCPUs (Intel Xeon).", "Together these used 4.5 vCPU-minutes."]}}